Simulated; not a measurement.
{"formula": "Cs3Ag2CdBr9", "space_group": "P-3m1", "property": "band gap", "method": {"name": "HSE06, without phonons or spin–orbit coupling", "program": "dft", "known_error": "In our tests HSE06 closed several narrow gaps, of up to 0.3 eV, and an optical one of 0.75 eV. A zero can also be false where the real crystal has a lower symmetry."}, "notes": ["The calculation keeps the crystal's symmetry, so it could miss a gap that needs orbitals or charges to order, or atoms to pair."], "caution": "The crystal's structure or ground state is in some doubt; see the notes after the results.", "values": {"band_gap_eV": 0.0}, "structure": {"cell": {"a": 7.653, "c": 9.383}, "sites": [["Cs", "1a", 0, 0, 0], ["Cs", "2d", "1/3", "2/3", 0.335], ["Ag", "2d", "1/3", "2/3", 0.8387], ["Cd", "1b", 0, 0, 0.5], ["Br", "3e", 0.5, 0, 0], ["Br", "6i", 0.1676, 0.8324, 0.6693]], "relaxed_in": "r²SCAN+rVV10", "starting_structure": "a calculated one from the Alexandria database"}, "ground_state": {"method": "r²SCAN+rVV10", "program": "dft", "energy_above_hull_meV_per_atom": 22, "band_gap_eV": 0.0, "magnetic_order": "none"}, "notes_on_the_results": {"notes": ["The remaining notes are on the crystal's structure and ground state.", "The ground state's Fermi level lies about 0.5 eV below a gap of about 1.5 eV, with 2 holes between them for every 15 atoms.", "By the formula's charges, there are holes on its Ag or its anions, which r²SCAN+rVV10 may spread too far. So the real crystal may have moments or a gap, as most other salts with such holes do in our calculations."]}, "run_times": {"this_property": ["HSE06 single point with band energies (15 atoms, 36 k-points, bands at 5 k-points): 66 s on 16 vCPUs (Intel Xeon).", "HSE06 single point (15 atoms, 36 k-points): 23 s on 16 vCPUs (Intel Xeon).", "Together these used 24 vCPU-minutes."]}}